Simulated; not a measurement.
{"formula": "MnN", "space_group": "Fm-3m", "property": "pair of antisites", "of": {"defect": "Mn and N on each other's sites", "charge": 0}, "method": {"name": "r²SCAN supercell, relaxed in a fixed cell", "program": "dft", "known_error": "It wasn't checked against measurement; in seven tests a larger cell changed it by up to 0.34 eV, and may change it by more where the two atoms aren't neighbours or leave their sites."}, "notes": ["DFT relaxed at least one pair, and any others may have been relaxed only by a learned potential (PET-OMat).", "The remaining notes are on the crystal's structure and ground state.", "r²SCAN can give a metal moments that are too large, or that the real one lacks, and can choose the wrong order.", "r²SCAN's large moments on Mn made several metals' volumes over 5% too large in our tests."], "caution": "The crystal's structure or ground state is in some doubt; see the notes after the results.", "structure": {"cell": {"a": 4.188}, "sites": [["Mn", "4a", 0, 0, 0], ["N", "4b", 0.5, 0.5, 0.5]], "relaxed_in": "r²SCAN", "starting_structure": "a calculated one from the Materials Project"}, "values": {"energy_to_exchange_two_nearby_atoms_eV": null}, "ground_state": {"method": "r²SCAN", "program": "dft", "energy_above_hull_meV_per_atom": 0, "magnetic_order": "antiferromagnetic"}, "notes_on_the_results": {"notes": ["Its energy isn't settled. No pair that was calculated stays exchanged: on relaxing, an atom goes back to its own site, or to another site of its element, or a like atom takes the site that it left.", "The remaining notes are on the crystal's structure and ground state.", "In its magnetic order, a distortion strains the crystal by up to 1.0%, which is averaged out in the structure that is given."]}, "run_times": {"this_property": ["The learned potential PET-OMat, relaxations of a supercell with an antisite pair, 2 runs (72 atoms): 59 s (2 defect positions) and 88 s (1 defect position) on 16 vCPUs (AMD EPYC).", "r²SCAN relaxation in a fixed cell, 3 runs (72 atoms, 3×3×3 k-mesh, spin-polarised): from 5.7 min (9 steps) to 13 min (25 steps) on 16 vCPUs (AMD EPYC), summing to 29 min.", "r²SCAN single point, 4 runs (spin-polarised): from 32 s (4 atoms, 4,320 k-points) to 1.9 min (72 atoms, 3×3×3 k-mesh) on 16 vCPUs (AMD EPYC), summing to 5.5 min.", "r²SCAN single point (4 atoms, 486 k-points, spin-polarised): 14 s on 4 vCPUs (AMD EPYC).", "Together these used 9.9 vCPU-hours.", "Its runs, timed or not, include those on the perfect crystal."]}}